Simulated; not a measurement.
{"formula": "Sc5GeSb2", "space_group": "Pnma", "property": "relaxed structure and formation energy", "method": {"name": "r²SCAN", "program": "dft", "known_error": "On compounds other than oxides and halides in our tests, it missed measured formation enthalpies by 0.06 eV per atom and volumes by 1.6% on average. Its competing phases and elements may have used any of our builds. Put on one zero, their energies agreed within 0.13 meV per atom in nine of ten, but about one magnetic run in fifty ended in another state."}, "notes": ["A learned potential took the relaxation's first steps, and DFT finished it. No distortion of lower symmetry was looked for, except any that an order of spins or orbitals brings, so the crystal may be unstable against one.", "The values with spin–orbit coupling rest on a further run, with no atom moved and the spins started along c. All the others leave it out.", "The hull is built from a list of measured and predicted phases of these elements, in the same method. Most of those were relaxed by a learned potential and then loosely by DFT, which in a few left the potential's cell as it was.", "In our tests the cohesive energies of 22 transition metals missed by 0.4 eV per atom on average, and a compound carries its elements' errors in proportion.", "The states at the Fermi level are averaged over about 0.1 eV.", "A label such as Sc1 counts that element's sites, in the structure's order.", "The formation energy is relative to hcp Sc (ferromagnetic in r²SCAN, unlike the real metal; the moments lower that metal by about 40 meV per Sc atom), diamond Ge and rhombohedral Sb.", "Our list of phases has no other structure of this formula, so none was compared."], "caution": "Some of these results are doubtful; see the notes after them.", "structure": {"cell": {"a": 11.117, "b": 8.581, "c": 7.48}, "sites": [["Sc", "4c", 0.0037, 0.25, 0.0366], ["Sc", "4c", 0.2187, 0.25, 0.3309], ["Sc", "4c", 0.2904, 0.25, 0.8562], ["Sc", "8d", 0.0639, 0.0552, 0.6858], ["Ge", "4c", 0.4766, 0.25, 0.0887], ["Sb", "8d", 0.1735, 0.5109, 0.0672]], "relaxed_in": "r²SCAN", "before_relaxation": {"source": "a guess, made by putting other elements into another crystal's structure, and relaxing or resizing it with learned potentials", "space_group": "Pnma", "cell": {"a": 11.064, "b": 8.611, "c": 7.501}, "sites": [["Sc", "4c", 0.0043, 0.25, 0.0315], ["Sc", "4c", 0.2203, 0.25, 0.3282], ["Sc", "4c", 0.2925, 0.25, 0.855], ["Sc", "8d", 0.0627, 0.0538, 0.6858], ["Ge", "4c", 0.4777, 0.25, 0.0923], ["Sb", "8d", 0.1742, 0.5106, 0.0662]]}}, "values": {"formation_energy_eV_per_atom": -0.964, "energy_above_hull_meV_per_atom": 0, "cohesive_energy_eV_per_atom": 4.6, "band_gap_eV": 0.0, "states_at_fermi_level_per_eV_per_atom": 0.76, "unenhanced_sommerfeld_coefficient_mJ_per_K2_per_mol_of_atoms": 1.8, "density_g_per_cm3": 5.04, "volume_Å3_per_atom": 22.3, "magnetic_order": "ferromagnetic", "kind_of_order_is_decided_in_this_method": false, "net_moment_μB_per_formula_unit": 1.35, "formation_energy_with_spin_orbit_eV_per_atom": -0.963, "band_gap_with_spin_orbit_eV": 0.0, "states_at_fermi_level_with_spin_orbit_per_eV_per_atom": 0.76, "dimensions_of_bonding": 3, "is_polar": false, "nearest_neighbours_Å": {"Sc–Ge": 2.7, "Sc–Sb": 2.94}, "neighbours": {"Sc1": "1 Ge at 2.82 Å, 4 Sb (2 at 2.94 and 2 at 2.95 Å) and 7 Sc at 3.18 to 3.46 Å", "Sc2": "2 Ge at 2.76 and 3.39 Å, 4 Sb (2 at 2.96 and 2 at 3.03 Å) and 7 Sc at 3.25 to 3.73 Å", "Sc3": "1 Ge at 2.70 Å, 4 Sb (2 at 3.01 and 2 at 3.03 Å) and 6 Sc at 3.28 to 3.64 Å", "Sc4": "2 Ge at 2.75 and 2.82 Å, 3 Sb (1 at 3.07, 1 at 3.15 and 1 at 3.24 Å) and 7 Sc at 3.18 to 3.58 Å", "Ge": "8 Sc (7 at 2.70 to 2.82 and 1 at 3.39 Å) [triangular dodecahedron]", "Sb": "9 Sc at 2.94 to 3.24 Å"}, "shortest_distances_of_other_pairs_Å": {"Sb–Sb": 3.99}, "lowest_mixture_of_other_formulas": [{"formula": "Sc5Sb3", "space_group": "Pnma", "share_of_atoms": 0.667, "formation_energy_eV_per_atom": -0.973, "structure_is_from": "the Materials Project"}, {"formula": "Sc5Ge3", "space_group": "P6_3/mcm", "share_of_atoms": 0.333, "formation_energy_eV_per_atom": -0.919, "structure_is_from": "the Materials Project"}], "energy_above_that_mixture_meV_per_atom": -9}, "notes_on_the_results": {"notes": ["The relaxed crystal is itself among the listed phases, one built by analogy with a form of Ce₅GeSb₂.", "The magnetic order is undecided, since the lowest states are too close to rank with confidence. DFT often gives a metal weak moments that the real one lacks, so this one's may not be real."]}, "run_times": {"relaxation_and_ground_state": ["The learned potential PET-MAD, first guess at the structure, which DFT may not use (32 atoms): 11 s on 4 vCPUs (AMD EPYC).", "r²SCAN single point, 87 runs: from 22 s (32 atoms, 72 k-points, light settings) to 12 min (32 atoms, 72 k-points, spin-polarised, light settings) on 16 vCPUs, summing to 3.9 h.", "r²SCAN relaxation, 2 runs (32 atoms, 72 k-points): 20 s (5 steps) and 82 s (spin-polarised, 6 steps) on 16 vCPUs (AMD EPYC).", "r²SCAN single point with band energies (32 atoms, 144 k-points, bands at 89 k-points, spin-polarised): 3.8 min on 16 vCPUs (Intel Xeon).", "r²SCAN single point with density of states (32 atoms, 36 k-points, 288-point k-mesh for the density of states, spin-polarised): 84 s on 16 vCPUs (Intel Xeon).", "r²SCAN+SOC single point with density of states (32 atoms, 36 k-points, 288-point k-mesh for the density of states): 6.0 min on 16 vCPUs (Intel Xeon).", "Together these used 65 vCPU-hours."]}}